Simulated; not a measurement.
{"formula": "ScCoPtSn", "space_group": "F-43m", "property": "Bader charges", "method": {"name": "r²SCAN, with Bader's analysis of the density", "program": "our DFT code", "known_error": "In our tests on over 100 crystals, our DFT code's and VASP's mean charges of an element differed by 0.01 e in the median, and by about 0.3 e at most, in perchlorates, where our DFT code's match a calculation with all the electrons."}, "notes": ["A Bader charge is not an oxidation state: in a salt it's usually smaller, and in an alloy it also counts how the atoms share the space.", "Our own script averages the atoms' charges, and gives any maximum of the density on a bond between two like atoms of a non-metal or metalloid to those atoms.", "Electrons between the atoms, as in an electride, count as an atom's unless the density has a maximum there.", "The values leave out spin–orbit coupling.", "The remaining notes are on the crystal's structure and ground state.", "r²SCAN puts the magnetic metals Cr, Fe and Co too low in energy beside many of their compounds, so one that has been made can seem unstable, most of all where that element is among its competing phases.", "r²SCAN can give a metal moments that are too large, or that the real one lacks, and can choose the wrong order."], "values": {"mean_charges_e": {"Sc": 1.57, "Co": -0.19, "Pt": -1.64, "Sn": 0.26}, "mean_basin_volumes_Å3": {"Sc": 10.1, "Co": 14.7, "Pt": 23.4, "Sn": 18.3}}, "structure": {"cell": {"a": 6.434}, "sites": [["Sc", "4a", 0, 0, 0], ["Co", "4c", 0.25, 0.25, 0.25], ["Pt", "4d", 0.75, 0.75, 0.75], ["Sn", "4b", 0.5, 0.5, 0.5]], "relaxed_in": "r²SCAN", "starting_structure": "a calculated one from the Open Quantum Materials Database"}, "ground_state": {"method": "r²SCAN", "program": "our DFT code", "energy_above_hull_meV_per_atom": 127, "magnetic_order": "ferromagnetic"}, "run_times": {"this_property": ["Our DFT code, r²SCAN single point with Bader charges (4 atoms, 3,456 k-points, spin-polarised): 79 s on 4 vCPUs (Intel Xeon)."]}}